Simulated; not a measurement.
{"formula": "La2CdB10O19", "space_group": "C2", "property": "orbital make-up of the electronic states", "method": {"name": "r²SCAN, with Löwdin's projections of the states", "program": "our DFT code", "known_error": "In our tests on 61 crystals, our DFT code and VASP agreed within 0.05 eV on a centre and 1 point on a share nine times in ten, but another choice of orbitals often changes a share by 10 to 60% of itself, and typically moves a centre by 0.1 eV, or by 0.3 for an early metal's d and 0.7 for a metal's p."}, "notes": ["Our DFT code projects the states on free atoms' orbitals, made orthogonal by Löwdin's method, and our own script averages over energy, so counts and shares are approximate.", "A shell's centre is the mean energy of the middle 80% of its filled states, over all its element's atoms, and its marks are the means around their 10% and 90% points. Its count includes its share of the bonds, so a formally empty shell has one too.", "What a shell has below the lowest energy that is counted, as in the 2s bands of N, O and F, is left out, so its count can be short.", "In our tests against measurement (in arXiv:1505.05245 and arXiv:2007.11150), r²SCAN put the d states of Zn and Cd 1.6 to 3.2 eV too high.", "Energies are from the valence-band top, and states are counted down to −12 eV, or −17 for Cd 4d. A shell may have gaps between its marks, so its centre is a mean and needn't be a level. Weight in a distant band can pull a mark far out, and the centre too.", "The shares of the highest filled and the lowest empty state are means over any states that are degenerate with them. Those within 0.3 eV can differ, since a flatter band nearby can outweigh that state.", "The rest of the states lies in shells that aren't named, such as most elements' outer s, or in no orbital, as between the atoms. At the lowest empty state it is so large that the named shells are a poor description. Most metals' empty p shells aren't projected on, so their neighbours' counts and shares take in part of that weight.", "The d shell of La is wide enough to take in part of the neighbours' states, so its weight in the filled states can be too high.", "The f shell of La is empty in the free atom, so its count is mixed in from other states, and its weight in the filled states depends much on the projection.", "r²SCAN puts the empty f levels of La too low, so their share of the lowest empty states can be too high.", "The remaining notes are on the crystal's structure and ground state.", "The gap in r²SCAN is typically 20 to 30% too narrow, by our tests."], "values": {"filled_shells": {"La 5d": {"electrons_per_atom": 1.1, "centre_eV": -2.72, "lower_mark_eV": -5.8, "upper_mark_eV": -0.7}, "La 4f": {"electrons_per_atom": 0.2, "centre_eV": -1.75, "lower_mark_eV": -4.8, "upper_mark_eV": -0.2}, "Cd 4d": {"electrons_per_atom": 10.0, "centre_eV": -5.79, "lower_mark_eV": -6.6, "upper_mark_eV": -4.1}, "B 2p": {"electrons_per_atom": 1.1, "centre_eV": -5.19, "lower_mark_eV": -7.6, "upper_mark_eV": -2.2}, "O 2p": {"electrons_per_atom": 4.9, "centre_eV": -3.01, "lower_mark_eV": -7.2, "upper_mark_eV": -0.4}}, "shares_within_0.3_eV_of_the_valence_band_top_percent": {"O 2p": 94, "La 5d": 1, "La 4f": 1, "B 2p": 1, "Cd 4d": 1, "the rest": 2}, "shares_within_0.3_eV_of_the_conduction_band_bottom_percent": {"La 4f": 95, "La 5d": 1, "O 2p": 1, "B 2p": 1, "the rest": 2}, "shares_of_the_highest_filled_state_percent": {"O 2p": 96, "Cd 4d": 1, "La 4f": 1, "B 2p": 1, "the rest": 1}, "shares_of_the_lowest_empty_state_percent": {"La 4f": 47, "O 2p": 5, "B 2p": 2, "the rest": 46}}, "structure": {"cell": {"a": 11.077, "b": 6.566, "c": 9.066, "beta": 91.43}, "sites": [["La", "4c", 0.1637, 0, 0.6387], ["Cd", "2a", 0, 0.1902, 0], ["B", "4c", 0.0367, 0.6764, 0.3354], ["B", "4c", 0.0653, 0.3081, 0.3721], ["B", "4c", 0.1169, 0.4386, 0.7717], ["B", "4c", 0.1707, 0.9885, 0.288], ["B", "4c", 0.2337, 0.9784, 0.0237], ["O", "2b", 0, 0.2353, 0.5], ["O", "4c", 0.0187, 0.2894, 0.755], ["O", "4c", 0.0687, 0.8768, 0.3609], ["O", "4c", 0.0748, 0.6445, 0.7238], ["O", "4c", 0.1088, 0.5224, 0.3853], ["O", "4c", 0.1451, 0.0042, 0.1294], ["O", "4c", 0.1488, 0.4426, 0.9292], ["O", "4c", 0.1755, 0.188, 0.3606], ["O", "4c", 0.1991, 0.9965, 0.8825], ["O", "4c", 0.219, 0.3758, 0.6829]], "relaxed_in": "r²SCAN", "starting_structure": "a guess, made by putting other elements into another crystal's structure, and relaxing or resizing it with learned potentials"}, "ground_state": {"method": "r²SCAN", "program": "our DFT code", "energy_above_hull_meV_per_atom": 0, "magnetic_order": "none"}, "run_times": {"this_property": ["Our DFT code, r²SCAN single point with density of states (32 atoms, 75 k-points, 600-point k-mesh for the density of states): 2.8 min on 16 vCPUs (Intel Xeon)."]}}